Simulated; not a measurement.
{"formula": "CuRhS2", "space_group": "R-3m", "property": "elastic stiffness", "method": {"name": "r²SCAN, from the stresses under strains of about 1% with the atoms relaxed, at 0 K", "program": "dft", "known_error": "In our tests of r²SCAN on semiconductors and insulators without moments, the bulk modulus was typically 6% from the measured one (167 crystals), and the shear modulus 4%, mostly too high (57)."}, "notes": ["The constants are the independent ones, in Voigt's notation, with x along a and y in the plane of a and b.", "The first three moduli are a polycrystal's, as Hill's means of Reuss's and Voigt's bounds, and they give the sound speeds and the Debye temperature. The hydrostatic bulk modulus is a single crystal's, in the limit of zero pressure. The minimum conductivity is Cahill's estimate of what vibrations alone would carry in the same solid fully disordered, at high temperature, and isn't the crystal's.", "An elastically stable crystal can still have unstable vibrations.", "The remaining notes are on the crystal's structure and ground state.", "r²SCAN puts Cu's and Ag's filled d levels too high, so such a compound's gap is typically 0.6 to 1.1 eV too narrow, and can close."], "caution": "Some of these results are doubtful; see the notes after them.", "values": {"bulk_modulus_GPa": 110, "shear_modulus_GPa": 29.0, "young_modulus_GPa": 79.9, "poisson_ratio": 0.38, "elastically_stable": true, "elastic_constants_GPa": {"C11": 148, "C12": 59.8, "C13": 85.4, "C33": 296, "C44": 11.0, "C14": -1.2}, "density_g_per_cm3": 5.27, "hydrostatic_bulk_modulus_GPa": 102, "bulk_modulus_bounds_GPa": [102, 117], "shear_modulus_bounds_GPa": [20.6, 37.3], "universal_anisotropy_index": 4.2, "bulk_over_shear_modulus": 3.79, "young_moduli_along_x_y_z_GPa": [113, 113, 226], "linear_compressibilities_along_x_y_z_per_TPa": [4.5, 4.5, 0.78], "longitudinal_sound_speed_km_per_s": 5.3, "transverse_sound_speed_km_per_s": 2.34, "mean_sound_speed_km_per_s": 2.65, "debye_temperature_K": 300, "minimum_lattice_thermal_conductivity_W_per_m_K": 0.8}, "structure": {"cell": {"a": 3.55, "c": 19.954}, "sites": [["Cu", "3a", 0, 0, 0], ["Rh", "3b", 0, 0, 0.5], ["S", "6c", 0, 0, 0.1068]], "relaxed_in": "r²SCAN", "starting_structure": "a calculated one from the Alexandria database"}, "ground_state": {"method": "r²SCAN", "program": "dft", "energy_above_hull_meV_per_atom": 47, "magnetic_order": "none"}, "notes_on_the_results": {"notes": ["The crystal is so anisotropic that its polycrystal's shear modulus, and what follows from that, is only a rough guide."]}, "run_times": {"this_property": ["r²SCAN relaxation in a fixed cell for the elastic constants, 5 runs (4 atoms, 256 k-points): from 6 s (1 step) to 9 s (3 steps) on 4 vCPUs (AMD EPYC), summing to 40 s."]}}